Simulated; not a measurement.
{"formula": "V2Fe3Rh3", "space_group": "Pmmm", "property": "magnetic ground state among collinear orders", "method": {"name": "r²SCAN", "program": "dft", "known_error": "On metals of V to Ni other than oxides and halides in our tests, it told rightly whether a magnet has a net moment or is an antiferromagnet in 82 of 96, made strong magnets' net moments 14% too large on average, and gave moments to 13 of 22 that have no magnetic order. Its competing phases and elements may have used any of our builds. Put on one zero, their energies agreed within 0.13 meV per atom in nine of ten, but about one magnetic run in fifty ended in another state."}, "notes": ["The moments are spins alone, and a site's is that within a sphere whose radius is about 0.4 of its atom's shortest bond.", "A label such as Fe1 counts that element's sites, in the structure's order.", "Moments that are too large can reverse the polarisation's sign, as they do in iron.", "r²SCAN puts the magnetic metals Cr, Fe and Co too low in energy beside many of their compounds, so one that has been made can seem unstable, most of all where that element is among its competing phases.", "In our tests r²SCAN made most magnetic metals' net moments too large, a few by over half. A weak moment can be several times too large, and even a large one may not be real."], "caution": "Some of these results are doubtful; see the notes after them.", "structure": {"cell": {"a": 3.616, "b": 3.785, "c": 7.654}, "sites": [["V", "2q", 0, 0, 0.2517], ["Fe", "1b", 0.5, 0, 0], ["Fe", "1e", 0, 0.5, 0], ["Fe", "1g", 0, 0.5, 0.5], ["Rh", "1d", 0.5, 0, 0.5], ["Rh", "2t", 0.5, 0.5, 0.2436]], "relaxed_in": "r²SCAN", "starting_structure": "a calculated one from the Alexandria database"}, "values": {"magnetic_order": "ferrimagnetic", "kind_of_order_is_decided_in_this_method": true, "net_moment_μB_per_formula_unit": 6.17, "magnetisation_T": 0.69, "site_moments_μB": {"V": -1.57, "Fe1": 2.79, "Fe2": 2.94, "Fe3": 3.07, "Rh1": 0.46, "Rh2": 0.41}, "spin_polarisation_at_fermi_level_percent": -73, "list_of_orders": [{"order": "the ground state's order (spins opposed in none of the Fe1–Fe2 pairs at 2.62 Å, all of the Fe1–V pairs at 2.64 Å, all of the Fe3–V pairs at 2.68 Å and none of the Fe2–Fe3 pairs at 3.83 Å)", "energy_meV_per_magnetic_atom": 0}, {"order": "spins opposed in all of the Fe1–Fe2 pairs at 2.62 Å, none of the Fe1–V pairs at 2.64 Å, all of the Fe3–V pairs at 2.68 Å and none of the Fe2–Fe3 pairs at 3.83 Å (1.1 μB on V)", "energy_meV_per_magnetic_atom": 105}, {"order": "spins opposed in half of the Fe1–Fe2 pairs at 2.62 Å, all of the Fe1–V pairs at 2.64 Å, half of the Fe3–V pairs at 2.68 Å and all of the Fe2–Fe3 pairs at 3.83 Å (0.5 μB on V)", "energy_meV_per_magnetic_atom": 125}]}, "ground_state": {"method": "r²SCAN", "program": "dft", "energy_above_hull_meV_per_atom": 42}, "notes_on_the_results": {"notes": ["By their coarse meshes of k-points, the list's energies can be several meV off.", "The polarisation is averaged over about 0.1 eV, and is negative since it favours the minority spin.", "Spins are parallel out to 2.62 Å, and opposed in all of the Fe1–V pairs at 2.64 Å and in all of the Fe3–V pairs at 2.68 Å.", "This is the lowest state found from 29 collinear starts. The list's distances and energies, per V or Fe atom, are from rougher runs with fewer k-points, on the structure relaxed from parallel spins. Some spins of a parallel start turned over by themselves, so there is no relaxed parallel state to compare with. The list leaves out further states, from +125 up."]}}